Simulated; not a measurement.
{"formula": "C4H9B5La2O15", "space_group": "Cc", "property": "electric field gradients and quadrupole couplings", "method": {"name": "r²SCAN+rVV10", "program": "dft", "known_error": "In our tests on 74 crystals, 83 quadrupole couplings of various elements lay typically 10% from the measured ones, and within 25% four times in five, though small ones can be far off."}, "notes": ["The gradients are for atoms at rest. Vzz is the tensor's principal value of largest size. A coupling is the size of eQVzz/h, for the isotope's tabulated quadrupole moment Q (Stone, IAEA, INDC(NDS)-0833, 2021). A site's number counts its element's sites in the structure's order.", "Our tests had no ²H. Where water or a CH₃, NH₃ or NH₄ group turns, a measured coupling is an average, and can be far smaller.", "The remaining notes are on the crystal's structure and ground state.", "The gap in r²SCAN+rVV10 is typically 20 to 30% too narrow, by our tests."], "caution": "Some of these results are doubtful; see the notes after them.", "structure": {"cell": {"a": 10.651, "b": 19.96, "c": 6.47, "beta": 90.55}, "sites": [["La", "4a", 0.0085, 0.0686, -0.001], ["La", "4a", 0.2356, 0.2667, 0.3295], ["H", "4a", 0.0846, 0.4212, 0.0905], ["H", "4a", 0.1464, 0.5009, 0.0187], ["H", "4a", 0.202, 0.4272, 0.8986], ["H", "4a", 0.2769, 0.051, 0.4747], ["H", "4a", 0.3112, 0.0629, 0.7004], ["H", "4a", 0.39, 0.1493, 0.5185], ["H", "4a", 0.4632, 0.1692, 1.0644], ["H", "4a", 0.4708, 0.0901, 0.9317], ["H", "4a", 0.4613, 0.0932, 0.2047], ["B", "4a", -0.002, 0.2584, 0.0343], ["B", "4a", 0.0042, 0.1938, 0.6928], ["B", "4a", 0.0282, 0.0966, 0.455], ["B", "4a", 0.1767, 0.2725, 0.7978], ["B", "4a", 0.4097, 0.2999, 0.8442], ["C", "4a", 0.1684, 0.4482, 0.0444], ["C", "4a", 0.2726, 0.4419, 0.2002], ["C", "4a", 0.2904, 0.1145, 0.0512], ["C", "4a", 0.4311, 0.1175, 0.0611], ["O", "4a", 0.0016, 0.2458, 0.2533], ["O", "4a", 0.0447, 0.1241, 0.6496], ["O", "4a", 0.0803, 0.0392, 0.3904], ["O", "4a", 0.1113, 0.238, 0.6485], ["O", "4a", 0.1267, 0.2849, 0.9865], ["O", "4a", 0.2223, 0.1557, 0.1487], ["O", "4a", 0.2403, 0.0684, 0.9449], ["O", "4a", 0.2707, 0.3957, 0.3352], ["O", "4a", 0.2896, 0.295, 0.7328], ["O", "4a", 0.3449, 0.068, 0.561], ["O", "4a", 0.3634, 0.483, 0.1957], ["O", "4a", 0.3968, 0.2875, 0.0647], ["O", "4a", 0.4004, 0.1954, 0.4655], ["O", "4a", 0.4525, 0.3697, 0.8143], ["O", "4a", 0.4726, 0.3033, 0.4115]], "relaxed_in": "r²SCAN+rVV10", "starting_structure": "a measured one from the Crystallography Open Database"}, "values": {"sites": {"La1": {"Vzz_1e21_V_per_m2": -12.5, "asymmetry": 0.63, "isotope": "139La", "quadrupole_coupling_size_MHz": 62.3, "highest_NQR_line_MHz": 12.8}, "La2": {"Vzz_1e21_V_per_m2": 10.8, "asymmetry": 0.26, "isotope": "139La", "quadrupole_coupling_size_MHz": 54.0, "highest_NQR_line_MHz": 11.5}, "H1": {"Vzz_1e21_V_per_m2": 2.84, "asymmetry": 0.03, "isotope": "2H", "quadrupole_coupling_size_MHz": 0.196, "highest_NQR_line_MHz": 0.149}, "H2": {"Vzz_1e21_V_per_m2": 2.81, "asymmetry": 0.02, "isotope": "2H", "quadrupole_coupling_size_MHz": 0.194, "highest_NQR_line_MHz": 0.147}, "H3": {"Vzz_1e21_V_per_m2": 2.75, "asymmetry": 0.03, "isotope": "2H", "quadrupole_coupling_size_MHz": 0.19, "highest_NQR_line_MHz": 0.144}, "H4": {"Vzz_1e21_V_per_m2": 3.95, "asymmetry": 0.13, "isotope": "2H", "quadrupole_coupling_size_MHz": 0.273, "highest_NQR_line_MHz": 0.214}, "H5": {"Vzz_1e21_V_per_m2": 3.47, "asymmetry": 0.15, "isotope": "2H", "quadrupole_coupling_size_MHz": 0.24, "highest_NQR_line_MHz": 0.189}, "H6": {"Vzz_1e21_V_per_m2": 3.13, "asymmetry": 0.08, "isotope": "2H", "quadrupole_coupling_size_MHz": 0.216, "highest_NQR_line_MHz": 0.166}, "H7": {"Vzz_1e21_V_per_m2": 2.79, "asymmetry": 0.05, "isotope": "2H", "quadrupole_coupling_size_MHz": 0.192, "highest_NQR_line_MHz": 0.147}, "H8": {"Vzz_1e21_V_per_m2": 2.83, "asymmetry": 0.04, "isotope": "2H", "quadrupole_coupling_size_MHz": 0.196, "highest_NQR_line_MHz": 0.149}, "H9": {"Vzz_1e21_V_per_m2": 2.77, "asymmetry": 0.03, "isotope": "2H", "quadrupole_coupling_size_MHz": 0.192, "highest_NQR_line_MHz": 0.145}, "B1": {"Vzz_1e21_V_per_m2": 0.59, "asymmetry": 0.72, "Vzz_axis": "at 90° to its shortest bond (to O)", "isotope": "11B", "quadrupole_coupling_size_MHz": 0.583, "highest_NQR_line_MHz": 0.316}, "B2": {"Vzz_1e21_V_per_m2": -0.38, "asymmetry": 0.51, "Vzz_axis": "at 32° to its shortest bond (to O)", "isotope": "11B", "quadrupole_coupling_size_MHz": 0.37, "highest_NQR_line_MHz": 0.193}, "B3": {"Vzz_1e21_V_per_m2": 2.55, "asymmetry": 0.43, "Vzz_axis": "at 89° to its shortest bond (to O)", "isotope": "11B", "quadrupole_coupling_size_MHz": 2.5, "highest_NQR_line_MHz": 1.29}, "B4": {"Vzz_1e21_V_per_m2": 2.55, "asymmetry": 0.14, "Vzz_axis": "at 87° to its shortest bond (to O)", "isotope": "11B", "quadrupole_coupling_size_MHz": 2.5, "highest_NQR_line_MHz": 1.26}, "B5": {"Vzz_1e21_V_per_m2": -0.33, "asymmetry": 0.41, "Vzz_axis": "at 45° to its shortest bond (to O)", "isotope": "11B", "quadrupole_coupling_size_MHz": 0.327, "highest_NQR_line_MHz": 0.168}, "C1": {"Vzz_1e21_V_per_m2": 0.91, "asymmetry": 0.64}, "C2": {"Vzz_1e21_V_per_m2": 4.31, "asymmetry": 0.48}, "C3": {"Vzz_1e21_V_per_m2": 4.26, "asymmetry": 0.44}, "C4": {"Vzz_1e21_V_per_m2": 0.99, "asymmetry": 0.66}, "O1": {"Vzz_1e21_V_per_m2": 8.6, "asymmetry": 0.91, "isotope": "17O", "quadrupole_coupling_size_MHz": 5.32, "highest_NQR_line_MHz": 1.43}, "O2": {"Vzz_1e21_V_per_m2": 7.91, "asymmetry": 0.61, "isotope": "17O", "quadrupole_coupling_size_MHz": 4.9, "highest_NQR_line_MHz": 1.38}, "O3": {"Vzz_1e21_V_per_m2": -4.86, "asymmetry": 0.68, "isotope": "17O", "quadrupole_coupling_size_MHz": 3.01, "highest_NQR_line_MHz": 0.84}, "O4": {"Vzz_1e21_V_per_m2": 7.64, "asymmetry": 0.48, "isotope": "17O", "quadrupole_coupling_size_MHz": 4.73, "highest_NQR_line_MHz": 1.36}, "O5": {"Vzz_1e21_V_per_m2": 7.38, "asymmetry": 0.27, "isotope": "17O", "quadrupole_coupling_size_MHz": 4.57, "highest_NQR_line_MHz": 1.35}, "O6": {"Vzz_1e21_V_per_m2": -11.8, "asymmetry": 0.74, "isotope": "17O", "quadrupole_coupling_size_MHz": 7.33, "highest_NQR_line_MHz": 2.02}, "O7": {"Vzz_1e21_V_per_m2": -11.6, "asymmetry": 0.59, "isotope": "17O", "quadrupole_coupling_size_MHz": 7.19, "highest_NQR_line_MHz": 2.04}, "O8": {"Vzz_1e21_V_per_m2": -11.9, "asymmetry": 0.68, "isotope": "17O", "quadrupole_coupling_size_MHz": 7.34, "highest_NQR_line_MHz": 2.05}, "O9": {"Vzz_1e21_V_per_m2": 8.96, "asymmetry": 0.75, "isotope": "17O", "quadrupole_coupling_size_MHz": 5.55, "highest_NQR_line_MHz": 1.53}, "O10": {"Vzz_1e21_V_per_m2": -14.3, "asymmetry": 0.75, "isotope": "17O", "quadrupole_coupling_size_MHz": 8.84, "highest_NQR_line_MHz": 2.44}, "O11": {"Vzz_1e21_V_per_m2": -11.5, "asymmetry": 0.75, "isotope": "17O", "quadrupole_coupling_size_MHz": 7.13, "highest_NQR_line_MHz": 1.97}, "O12": {"Vzz_1e21_V_per_m2": -8.69, "asymmetry": 0.92, "isotope": "17O", "quadrupole_coupling_size_MHz": 5.38, "highest_NQR_line_MHz": 1.44}, "O13": {"Vzz_1e21_V_per_m2": 11.4, "asymmetry": 0.77, "isotope": "17O", "quadrupole_coupling_size_MHz": 7.04, "highest_NQR_line_MHz": 1.94}, "O14": {"Vzz_1e21_V_per_m2": 7.34, "asymmetry": 0.38, "isotope": "17O", "quadrupole_coupling_size_MHz": 4.54, "highest_NQR_line_MHz": 1.33}, "O15": {"Vzz_1e21_V_per_m2": 8.33, "asymmetry": 0.58, "isotope": "17O", "quadrupole_coupling_size_MHz": 5.16, "highest_NQR_line_MHz": 1.46}}}, "ground_state": {"method": "r²SCAN+rVV10", "program": "dft", "energy_above_hull_meV_per_atom": 41, "magnetic_order": "none"}, "notes_on_the_results": {"notes": ["By Löwdin's projections, B1's p orbital along the axis of Vzz holds 0.57 electrons, and the two across it 0.59 each on average; B3's p orbital along the axis of Vzz holds 0.53 electrons, and the two across it 0.63 each on average; B4's p orbital along the axis of Vzz holds 0.51 electrons, and the two across it 0.62 each on average. These counts move charge from anions to cations, so they compare only between sites with like neighbours, and to about 0.03 electron. In our tests an imbalance of under 0.2 electron followed the gradient poorly.", "Where the asymmetry is near 1, Vzz's sign and axis say little."]}, "run_times": {"this_property": ["r²SCAN+rVV10 single point with electric field gradients (70 atoms, 60 k-points): 56 s on 16 vCPUs (AMD EPYC).", "r²SCAN+rVV10 single point (70 atoms, 60 k-points): 68 s on 16 vCPUs (AMD EPYC).", "Together these used 33 vCPU-minutes."]}}